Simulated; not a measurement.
{"material": "MoIr₃ on Ge(001)", "family": "metallic compounds on silicon and germanium", "design": {"semiconductor": "Ge", "face": "(001)", "contact": "MoIr3"}, "name": "MoIr₃ on Ge(001)", "semiconductor": "Ge", "semiconductor_face": "(001)", "contact": "MoIr3", "contact_structure": "relaxed from COD 1523680", "contact_space_group": "P6_3/mmc", "spin": "none, so any magnetic order is left out", "terminating_element": null, "segregated_element": null, "method": "Periodic cells of alternating semiconductor and contact, each with two interfaces and its own orientation of the contact, which takes the strain. The learned potential PET-MAD chose each cell's endings and arrangement. Our DFT code then relaxed all but the semiconductor's middle in r²SCAN (PAW, 480 eV). A barrier joins r²SCAN's Fermi level to the bulk's HSE06 band edges through the electrostatic potential in that middle, with spin–orbit coupling in the valence edge. It and the interface energy are means of the cell's two interfaces. The interface energy is against the bulk semiconductor and the strained contact, whose strain energy is the learned potential's, at the chemical potentials given, which are in the middle of any range that is left free, and against the pure element for any added atoms. That with no reservoir has each cell at the potentials that favour it least, of those that the two crystals allow. A relaxation has settled once its forces are under 0.12 eV/Å and the next step promises under 0.03 eV, or once they are under 0.35 eV/Å and two steps have gained under 0.03 eV.", "check_against_measurements": {"summary": "This method failed its comparison with measurements on such contacts. Against published barriers of 12 compound contacts on Si and Ge, half of them sputtered nitrides and most with one reading, it was 0.30 eV off (root mean square). The difference between two contacts was 0.36 eV off, which is worse than the 0.26 eV of predicting none, and had the right sign in only 7 of 18 pairs that differ by 0.2 eV or more. Three of the nitrides, including the worst miss, had an amorphous layer at the interface, which the calculation lacks, but it fails without them too. SiGe and interface energies are unchecked. So these values are this method's, and aren't known to be a real contact's.", "properties": {}}, "known_limit": "In the comparison with measurements, six of the seven contacts on Ge whose electron barriers were calculated under 0.35 eV measure 0.49 to 0.60 eV. So a low calculated electron barrier on Ge, or a high one for holes, is probably not a real contact's.", "notes": ["every interface is clean and at 0 K; the search lets the outer 3 to 4 Å of each crystal mix, which for a reactive metal can take up most or all of the contact, as that may be only 11 Å thick", "the search is short and can miss the lowest arrangement, and the barriers have no image lowering or band bending", "the k-mesh is shifted to leave out the zone's centre, so states at a band's very edge aren't sampled; a negative barrier means that the Fermi level lies in the band, and its size is rough", "VASP supplied the band edges' small steps from the k-mesh to the true extrema, and the spin–orbit shift"], "caution": "Some of these results are doubtful; see the notes after them.", "electron_barrier_eV": 0.63, "hole_barrier_eV": 0.02, "hse06_band_gap_eV": 0.65, "interface_energy_J_per_m2": 1.13, "interface_energy_with_no_reservoir_J_per_m2": 1.36, "values_are": "means over the cells", "cells_without_a_result": 0, "barrier_standard_error_eV": 0.08, "barrier_standard_error_is": "from the 0.14 eV by which such a contact's cells usually scatter", "chemical_potentials_against_the_elements_eV": {"Ge": 0.0, "Mo": -0.72, "Ir": -0.24}, "cells": [{"contact_face": "(10-10)", "contact_strains_percent": [4.8, -4.5], "area_angstrom2": 96.6, "formula": "Ge104Ir64Mo16", "electron_barrier_eV": 0.72, "hole_barrier_eV": -0.06, "interface_energy_J_per_m2": 0.82, "rough_electron_barriers_at_the_semiconductors_upper_and_lower_faces_from_the_field_in_its_middle_eV": [0.87, 0.56], "k_mesh": [4, 4, 1], "largest_force_eV_per_angstrom": 0.069, "relaxation_settled": true, "thickest_mixed_layer_angstrom": 3.8, "contact_atoms": 80, "contact_atoms_over_3.6_angstrom_from_the_semiconductors": 32, "structure_from_the_learned_potential": {"lattice_angstrom": [[4.013, 8.027, 0.0], [-8.027, 8.027, 0.0], [1.993, 3.03, 35.845]], "species": ["Ir", "Ir", "Mo", "Ir", "Ir", "Mo", "Mo", "Mo", "Ir", "Ir", "Ir", "Ir", "Ir", "Ir", "Ir", "Ge", "Ge", "Ir", "Ir", "Ir", "Ir", "Ir", "Ge", "Ir", "Ge", "Ge", "Ge", "Ge", "Ge", "Ir", "Ir", "Ge", "Ir", "Ge", "Ge", "Ge", "Ge", "Ge", "Ge", "Ge", "Ge", "Ge", "Ge", "Ge", "Ge", "Ge", "Ge", "Ge", "Ge", "Ge", "Ge", "Ge", "Ge", "Ge", "Ge", "Ge", "Ge", "Ge", "Ge", "Ge", "Ge", "Ge", "Ge", "Ge", "Ge", "Ge", "Ge", "Ge", "Ge", "Ge", "Ge", "Ge", "Ge", "Ge", "Ge", "Ge", "Ge", "Ge", "Ge", "Ge", "Ge", "Ge", "Ge", "Ge", "Ge", "Ge", "Ge", "Ge", "Ge", "Ge", "Ge", "Ge", "Ge", "Ge", "Ge", "Ge", "Ge", "Ge", "Ge", "Ge", "Ge", "Ge", "Ge", "Ge", "Ge", "Ge", "Ge", "Ge", "Ge", "Ge", "Ge", "Ge", "Ge", "Ge", "Ge", "Ge", "Ge", "Ge", "Ir", "Ge", "Ge", "Ir", "Ge", "Ge", "Ir", "Ge", "Ge", "Ir", "Ge", "Ir", "Ir", "Ge", "Ir", "Ir", "Ge", "Ge", "Ir", "Ir", "Ir", "Ir", "Ir", "Ir", "Ir", "Ir", "Mo", "Mo", "Ir", "Mo", "Mo", "Ir", "Ir", "Ir", "Ir", "Ir", "Ir", "Ir", "Mo", "Mo", "Mo", "Mo", "Ir", "Ir", "Ir", "Ir", "Ir", "Ir", "Ir", "Ir", "Ir", "Ir", "Ir", "Ir", "Ir", "Ir", "Ir", "Ir", "Mo", "Mo", "Mo", "Mo", "Ir", "Ir", "Ir", "Ir"], "cartesian_positions_angstrom": [[-2.774, 5.767, -14.881], [-5.848, 11.854, -14.844], [-3.252, 10.761, -14.87], [-3.736, 15.813, -14.818], [-0.779, 9.811, -14.79], [-0.344, 4.737, -14.819], [-5.275, 6.761, -14.811], [1.779, 8.859, -14.75], [-0.414, 7.33, -14.117], [-3.015, 8.221, -14.095], [-1.068, 12.345, -14.025], [-3.591, 13.238, -14.001], [-0.048, 2.25, -13.983], [-5.513, 9.286, -13.984], [-2.532, 3.32, -13.968], [1.927, 6.216, -14.013], [-4.45, 11.295, -12.56], [-1.558, 5.694, -12.514], [-6.404, 7.141, -12.446], [2.956, 8.036, -12.427], [0.504, 9.28, -12.416], [-2.268, 10.06, -12.384], [-0.125, 3.875, -12.061], [-4.096, 5.878, -11.808], [-7.052, 9.381, -11.805], [-4.122, 8.317, -11.815], [-0.524, 11.494, -11.754], [-4.225, 13.818, -11.59], [0.072, 7.13, -11.417], [-2.334, 3.631, -10.898], [-6.144, 11.421, -10.826], [2.172, 9.366, -10.518], [1.899, 6.094, -10.263], [-2.334, 6.137, -10.126], [-5.844, 6.058, -10.111], [-2.419, 10.051, -9.891], [-4.873, 9.68, -9.772], [-2.104, 12.111, -8.575], [2.086, 7.836, -8.611], [1.908, 4.336, -8.57], [-1.948, 8.031, -8.526], [-2.095, 4.05, -8.559], [-5.873, 7.907, -8.447], [0.094, 8.023, -7.154], [-4.09, 12.106, -7.129], [-7.976, 8.04, -7.153], [-0.077, 12.046, -7.136], [-0.069, 4.033, -7.149], [-3.916, 7.954, -7.008], [0.001, 2.023, -5.712], [-0.01, 6.027, -5.694], [-0.007, 10.027, -5.708], [-4.002, 5.962, -5.63], [-4.013, 10.057, -5.7], [-4.006, 14.081, -5.678], [-6.02, 6.02, -4.257], [-6.02, 10.033, -4.257], [2.007, 6.02, -4.257], [-2.007, 2.007, -4.257], [-2.007, 6.02, -4.257], [-2.007, 10.033, -4.257], [-6.02, 8.027, -2.838], [-6.02, 12.04, -2.838], [2.007, 8.027, -2.838], [-2.007, 4.013, -2.838], [-2.007, 8.027, -2.838], [-2.007, 12.04, -2.838], [-4.013, 4.013, -1.419], [-4.013, 8.027, -1.419], [-4.013, 12.04, -1.419], [-8.027, 8.027, -1.419], [0.0, 4.013, -1.419], [0.0, 8.027, -1.419], [-4.013, 6.02, 0.0], [-4.013, 10.033, 0.0], [-4.013, 14.047, 0.0], [0.0, 2.007, 0.0], [0.0, 6.02, 0.0], [0.0, 10.033, 0.0], [-2.007, 2.007, 1.419], [-2.007, 6.02, 1.419], [-2.007, 10.033, 1.419], [-6.02, 6.02, 1.419], [-6.02, 10.033, 1.419], [2.007, 6.02, 1.419], [-2.007, 4.013, 2.838], [-2.007, 8.027, 2.838], [-2.007, 12.04, 2.838], [-6.02, 8.027, 2.838], [-6.02, 12.04, 2.838], [2.007, 8.027, 2.838], [-8.027, 8.027, 4.257], [0.0, 4.013, 4.257], [0.0, 8.027, 4.257], [-4.013, 4.013, 4.257], [-4.013, 8.027, 4.257], [-4.013, 12.04, 4.257], [-0.059, 2.03, 5.696], [0.044, 5.991, 5.718], [0.068, 10.034, 5.704], [-4.089, 6.016, 5.646], [-4.013, 10.052, 5.702], [-3.995, 14.031, 5.673], [-2.078, 6.04, 6.982], [-1.955, 10.026, 7.064], [-6.083, 10.119, 7.084], [-6.053, 6.006, 7.135], [2.106, 5.901, 7.176], [-1.978, 2.03, 7.26], [-5.969, 8.114, 8.411], [-1.868, 7.975, 8.448], [-2.009, 11.976, 8.579], [2.048, 7.878, 8.614], [-2.315, 4.206, 8.602], [-6.106, 11.95, 8.79], [-0.167, 5.182, 9.638], [-3.925, 8.337, 9.779], [-7.812, 7.851, 10.007], [0.003, 7.633, 10.035], [-3.783, 10.945, 10.146], [0.166, 9.941, 10.246], [-0.205, 12.221, 10.24], [-2.321, 13.909, 11.032], [-0.442, 3.445, 11.586], [-5.983, 11.241, 11.282], [1.784, 8.127, 11.726], [-2.667, 5.17, 11.866], [-4.315, 7.006, 11.871], [-1.848, 7.903, 11.913], [-0.33, 5.954, 12.239], [0.01, 1.159, 12.118], [-5.628, 8.946, 12.233], [1.384, 10.545, 12.283], [-3.545, 12.216, 12.31], [2.268, 5.361, 12.442], [-1.175, 11.288, 12.436], [-2.492, 14.312, 13.77], [0.954, 3.303, 13.86], [0.441, 8.267, 13.853], [3.026, 7.326, 13.852], [-2.031, 9.374, 13.881], [-4.57, 10.338, 13.942], [-4.075, 5.242, 13.948], [-1.539, 4.302, 14.02], [-1.292, 1.782, 14.614], [-4.27, 7.797, 14.597], [-6.802, 8.789, 14.646], [-2.334, 11.878, 14.734], [0.701, 5.788, 14.763], [-4.781, 12.852, 14.737], [0.256, 10.776, 14.758], [-1.763, 6.834, 14.687], [-5.303, 5.811, 16.277], [-3.297, 9.809, 16.237], [-0.269, 3.778, 16.287], [1.743, 7.8, 16.226], [-2.788, 4.803, 16.262], [-0.804, 8.811, 16.232], [-5.808, 10.82, 16.23], [-3.769, 14.842, 16.207], [-0.523, 6.302, 17.075], [1.501, 10.313, 17.07], [-3.526, 12.322, 17.093], [-5.54, 8.321, 17.056], [-3.057, 7.306, 17.03], [-1.04, 11.316, 17.079], [1.967, 5.289, 17.102], [-0.023, 1.279, 17.065], [-4.061, 5.306, 18.641], [-2.048, 9.295, 18.599], [0.975, 3.294, 18.663], [2.969, 7.3, 18.625], [-1.529, 4.306, 18.658], [0.496, 8.315, 18.639], [-4.529, 10.323, 18.656], [-2.545, 14.333, 18.654], [-1.809, 6.812, 19.52], [0.258, 10.825, 19.449], [-4.791, 12.833, 19.512], [-6.772, 8.827, 19.432], [0.692, 5.801, 19.466], [-1.242, 1.792, 19.41], [-2.293, 11.805, 19.453], [-4.307, 7.809, 19.43]]}, "structure_relaxed_in_r2scan": {"lattice_angstrom": [[4.013, 8.027, 0.0], [-8.027, 8.027, 0.0], [1.982, 3.082, 35.806]], "species": ["Ir", "Ir", "Mo", "Ir", "Ir", "Mo", "Mo", "Mo", "Ir", "Ir", "Ir", "Ir", "Ir", "Ir", "Ir", "Ge", "Ge", "Ir", "Ir", "Ir", "Ir", "Ir", "Ge", "Ir", "Ge", "Ge", "Ge", "Ge", "Ge", "Ir", "Ir", "Ge", "Ir", "Ge", "Ge", "Ge", "Ge", "Ge", "Ge", "Ge", "Ge", "Ge", "Ge", "Ge", "Ge", "Ge", "Ge", "Ge", "Ge", "Ge", "Ge", "Ge", "Ge", "Ge", "Ge", "Ge", "Ge", "Ge", "Ge", "Ge", "Ge", "Ge", "Ge", "Ge", "Ge", "Ge", "Ge", "Ge", "Ge", "Ge", "Ge", "Ge", "Ge", "Ge", "Ge", "Ge", "Ge", "Ge", "Ge", "Ge", "Ge", "Ge", "Ge", "Ge", "Ge", "Ge", "Ge", "Ge", "Ge", "Ge", "Ge", "Ge", "Ge", "Ge", "Ge", "Ge", "Ge", "Ge", "Ge", "Ge", "Ge", "Ge", "Ge", "Ge", "Ge", "Ge", "Ge", "Ge", "Ge", "Ge", "Ge", "Ge", "Ge", "Ge", "Ge", "Ge", "Ge", "Ge", "Ir", "Ge", "Ge", "Ir", "Ge", "Ge", "Ir", "Ge", "Ge", "Ir", "Ge", "Ir", "Ir", "Ge", "Ir", "Ir", "Ge", "Ge", "Ir", "Ir", "Ir", "Ir", "Ir", "Ir", "Ir", "Ir", "Mo", "Mo", "Ir", "Mo", "Mo", "Ir", "Ir", "Ir", "Ir", "Ir", "Ir", "Ir", "Mo", "Mo", "Mo", "Mo", "Ir", "Ir", "Ir", "Ir", "Ir", "Ir", "Ir", "Ir", "Ir", "Ir", "Ir", "Ir", "Ir", "Ir", "Ir", "Ir", "Mo", "Mo", "Mo", "Mo", "Ir", "Ir", "Ir", "Ir"], "cartesian_positions_angstrom": [[-2.806, 5.715, -14.85], [-5.855, 11.804, -14.837], [-3.245, 10.699, -14.846], [-3.743, 15.798, -14.826], [-0.792, 9.74, -14.782], [-0.319, 4.742, -14.779], [-5.292, 6.724, -14.765], [1.779, 8.842, -14.701], [-0.388, 7.289, -14.093], [-3.024, 8.16, -14.039], [-1.072, 12.278, -14.001], [-3.573, 13.2, -14.026], [-0.037, 2.228, -13.947], [-5.52, 9.237, -13.951], [-2.493, 3.304, -13.944], [1.97, 6.209, -14.037], [-4.415, 11.271, -12.583], [-1.511, 5.653, -12.478], [-6.455, 7.119, -12.441], [2.974, 8.064, -12.426], [0.53, 9.265, -12.393], [-2.222, 10.103, -12.403], [-0.104, 3.825, -12.005], [-4.072, 5.94, -11.893], [-6.982, 9.4, -11.801], [-4.111, 8.371, -11.763], [-0.448, 11.517, -11.758], [-4.285, 13.775, -11.638], [0.049, 7.144, -11.333], [-2.277, 3.534, -10.86], [-6.067, 11.508, -10.835], [2.176, 9.26, -10.45], [1.94, 6.179, -10.214], [-2.372, 6.086, -10.133], [-5.819, 6.102, -10.154], [-2.461, 10.081, -9.929], [-4.937, 9.692, -9.754], [-2.109, 12.136, -8.61], [2.064, 7.854, -8.473], [1.868, 4.404, -8.561], [-1.966, 8.034, -8.55], [-2.116, 4.047, -8.527], [-5.889, 7.904, -8.436], [0.042, 8.037, -7.114], [-4.11, 12.115, -7.152], [-7.964, 8.028, -7.108], [-0.11, 12.064, -7.125], [-0.083, 4.021, -7.13], [-3.92, 7.965, -7.012], [0.005, 2.017, -5.69], [-0.016, 6.026, -5.681], [-0.017, 10.042, -5.689], [-4.003, 5.983, -5.628], [-4.011, 10.07, -5.707], [-4.005, 14.062, -5.667], [-6.02, 6.02, -4.257], [-6.02, 10.033, -4.257], [2.007, 6.02, -4.257], [-2.007, 2.007, -4.257], [-2.007, 6.02, -4.257], [-2.007, 10.033, -4.257], [-6.02, 8.027, -2.838], [-6.02, 12.04, -2.838], [2.007, 8.027, -2.838], [-2.007, 4.013, -2.838], [-2.007, 8.027, -2.838], [-2.007, 12.04, -2.838], [-4.013, 4.013, -1.419], [-4.013, 8.027, -1.419], [-4.013, 12.04, -1.419], [-8.027, 8.027, -1.419], [0.0, 4.013, -1.419], [0.0, 8.027, -1.419], [-4.013, 6.02, 0.0], [-4.013, 10.033, 0.0], [-4.013, 14.047, 0.0], [0.0, 2.007, 0.0], [0.0, 6.02, 0.0], [0.0, 10.033, 0.0], [-2.007, 2.007, 1.419], [-2.007, 6.02, 1.419], [-2.007, 10.033, 1.419], [-6.02, 6.02, 1.419], [-6.02, 10.033, 1.419], [2.007, 6.02, 1.419], [-2.007, 4.013, 2.838], [-2.007, 8.027, 2.838], [-2.007, 12.04, 2.838], [-6.02, 8.027, 2.838], [-6.02, 12.04, 2.838], [2.007, 8.027, 2.838], [-8.027, 8.027, 4.257], [0.0, 4.013, 4.257], [0.0, 8.027, 4.257], [-4.013, 4.013, 4.257], [-4.013, 8.027, 4.257], [-4.013, 12.04, 4.257], [-0.045, 2.03, 5.678], [0.055, 5.988, 5.706], [0.069, 10.032, 5.695], [-4.081, 6.012, 5.639], [-4.011, 10.051, 5.69], [-4.0, 14.033, 5.657], [-2.056, 6.02, 6.97], [-1.96, 10.011, 7.052], [-6.076, 10.127, 7.076], [-6.056, 6.003, 7.121], [2.111, 5.907, 7.175], [-1.966, 2.028, 7.236], [-5.975, 8.118, 8.4], [-1.87, 7.962, 8.431], [-2.018, 11.974, 8.541], [2.04, 7.901, 8.585], [-2.326, 4.168, 8.579], [-6.08, 11.941, 8.809], [-0.176, 5.201, 9.619], [-3.939, 8.295, 9.769], [-7.834, 7.874, 9.994], [-0.001, 7.638, 10.012], [-3.769, 10.938, 10.143], [0.142, 9.951, 10.238], [-0.215, 12.221, 10.207], [-2.373, 13.891, 10.994], [-0.447, 3.48, 11.515], [-5.949, 11.246, 11.3], [1.766, 8.121, 11.714], [-2.681, 5.156, 11.854], [-4.37, 6.97, 11.863], [-1.902, 7.947, 11.889], [-0.366, 6.038, 12.253], [-0.002, 1.208, 12.118], [-5.657, 8.903, 12.235], [1.392, 10.515, 12.303], [-3.549, 12.215, 12.318], [2.22, 5.352, 12.469], [-1.15, 11.305, 12.432], [-2.514, 14.308, 13.794], [0.965, 3.313, 13.853], [0.389, 8.251, 13.83], [3.012, 7.323, 13.839], [-2.022, 9.388, 13.886], [-4.596, 10.307, 13.93], [-4.102, 5.228, 13.946], [-1.542, 4.332, 13.965], [-1.308, 1.79, 14.591], [-4.274, 7.783, 14.581], [-6.823, 8.797, 14.646], [-2.331, 11.886, 14.703], [0.702, 5.798, 14.722], [-4.77, 12.854, 14.752], [0.25, 10.755, 14.753], [-1.768, 6.854, 14.72], [-5.309, 5.821, 16.265], [-3.303, 9.809, 16.244], [-0.291, 3.787, 16.279], [1.726, 7.812, 16.234], [-2.789, 4.808, 16.221], [-0.801, 8.828, 16.213], [-5.816, 10.828, 16.194], [-3.782, 14.846, 16.192], [-0.523, 6.32, 17.076], [1.494, 10.334, 17.071], [-3.533, 12.335, 17.093], [-5.536, 8.34, 17.047], [-3.07, 7.294, 17.042], [-1.047, 11.314, 17.074], [1.959, 5.293, 17.094], [-0.028, 1.289, 17.06], [-4.072, 5.292, 18.618], [-2.05, 9.278, 18.588], [0.973, 3.3, 18.629], [2.975, 7.308, 18.592], [-1.527, 4.324, 18.63], [0.498, 8.337, 18.624], [-4.528, 10.333, 18.632], [-2.54, 14.348, 18.626], [-1.814, 6.799, 19.553], [0.246, 10.818, 19.484], [-4.794, 12.85, 19.51], [-6.778, 8.838, 19.422], [0.698, 5.811, 19.432], [-1.236, 1.807, 19.379], [-2.304, 11.801, 19.413], [-4.297, 7.815, 19.402]]}}, {"contact_face": "(10-10)", "contact_strains_percent": [3.1, -3.0], "area_angstrom2": 96.6, "formula": "Ge109Ir81Mo24", "electron_barrier_eV": 0.64, "hole_barrier_eV": 0.01, "interface_energy_J_per_m2": 1.15, "rough_electron_barriers_at_the_semiconductors_upper_and_lower_faces_from_the_field_in_its_middle_eV": [0.58, 0.7], "k_mesh": [6, 2, 1], "largest_force_eV_per_angstrom": 0.079, "relaxation_settled": true, "thickest_mixed_layer_angstrom": 2.1, "contact_atoms": 105, "contact_atoms_over_3.6_angstrom_from_the_semiconductors": 65, "structure_from_the_learned_potential": {"lattice_angstrom": [[4.013, 4.013, 0.0], [-12.04, 12.04, 0.0], [6.23, -3.006, 40.766]], "species": ["Ir", "Mo", "Ir", "Ir", "Ir", "Mo", "Mo", "Mo", "Ir", "Ir", "Ir", "Ir", "Ir", "Ir", "Ir", "Ir", "Ge", "Ir", "Ir", "Ir", "Ir", "Ir", "Ir", "Ir", "Ge", "Ge", "Ge", "Ge", "Ge", "Ge", "Ge", "Ir", "Ge", "Ge", "Ge", "Ge", "Ge", "Ge", "Ge", "Ge", "Ge", "Ge", "Ge", "Ge", "Ge", "Ge", "Ge", "Ge", "Ge", "Ge", "Ge", "Ge", "Ge", "Ge", "Ge", "Ge", "Ge", "Ge", "Ge", "Ge", "Ge", "Ge", "Ge", "Ge", "Ge", "Ge", "Ge", "Ge", "Ge", "Ge", "Ge", "Ge", "Ge", "Ge", "Ge", "Ge", "Ge", "Ge", "Ge", "Ge", "Ge", "Ge", "Ge", "Ge", "Ge", "Ge", "Ge", "Ge", "Ge", "Ge", "Ge", "Ge", "Ge", "Ge", "Ge", "Ge", "Ge", "Ge", "Ge", "Ge", "Ge", "Ge", "Ge", "Ge", "Ge", "Ge", "Ge", "Ge", "Ge", "Ge", "Ge", "Ge", "Ge", "Ge", "Ge", "Ge", "Ge", "Ge", "Ge", "Ge", "Ge", "Ir", "Ge", "Ge", "Ge", "Ge", "Ge", "Ge", "Ge", "Ge", "Ge", "Ge", "Ge", "Ge", "Ir", "Ir", "Ir", "Ir", "Ir", "Ir", "Ir", "Ir", "Mo", "Ir", "Ir", "Mo", "Mo", "Mo", "Ir", "Ir", "Ir", "Ir", "Ir", "Ir", "Mo", "Mo", "Mo", "Mo", "Ir", "Ir", "Ir", "Ir", "Ir", "Ir", "Ir", "Ir", "Ir", "Ir", "Ir", "Ir", "Ir", "Ir", "Ir", "Ir", "Ir", "Ir", "Ir", "Ir", "Mo", "Mo", "Mo", "Mo", "Mo", "Mo", "Mo", "Mo", "Ir", "Ir", "Ir", "Ir", "Ir", "Ir", "Ir", "Ir", "Ir", "Ir", "Ir", "Ir", "Ir", "Ir", "Ir", "Ir", "Ir", "Ir", "Ir", "Ir", "Ir", "Ir", "Ir", "Ir", "Mo", "Mo", "Mo", "Mo"], "cartesian_positions_angstrom": [[-5.6, 10.388, -14.752], [-7.712, 8.274, -14.773], [-8.625, 13.333, -14.704], [0.389, 4.347, -14.62], [-2.642, 7.354, -14.575], [-10.615, 11.334, -14.673], [-1.617, 2.374, -14.599], [-4.629, 5.364, -14.533], [2.903, 3.805, -14.027], [0.937, 1.831, -13.981], [-3.151, 9.879, -13.922], [-6.132, 12.867, -13.964], [-5.181, 7.883, -13.904], [-8.095, 10.78, -13.945], [-0.093, 6.885, -13.836], [-2.145, 4.857, -13.814], [-6.892, 9.0, -12.471], [-0.563, 3.282, -12.263], [-9.622, 12.279, -12.323], [-1.659, 8.467, -12.257], [-4.702, 11.388, -12.258], [1.547, 5.31, -12.204], [-7.669, 14.319, -12.238], [-3.721, 6.462, -12.064], [-0.024, 0.711, -11.9], [-0.885, 5.766, -11.752], [1.96, 2.786, -11.76], [-7.202, 11.857, -11.757], [-4.14, 8.926, -11.665], [-10.076, 10.691, -10.482], [-5.44, 5.966, -10.309], [-6.178, 9.926, -10.343], [-8.47, 8.88, -10.251], [-1.627, 2.267, -10.034], [-2.43, 6.119, -9.911], [1.053, 2.182, -9.532], [-5.944, 8.034, -8.8], [-1.913, 8.132, -8.601], [1.968, 4.252, -8.482], [-2.089, 4.137, -8.5], [-5.848, 11.544, -8.54], [-10.114, 12.126, -8.485], [-3.98, 8.074, -7.214], [-7.879, 7.92, -7.135], [-7.954, 12.06, -7.221], [-0.055, 4.141, -7.082], [-0.023, 8.025, -7.058], [3.966, 3.965, -7.039], [-8.018, 10.02, -5.758], [-8.027, 13.99, -5.669], [-4.008, 6.075, -5.716], [-4.0, 9.99, -5.67], [-0.006, 2.042, -5.7], [-0.013, 6.066, -5.617], [-2.007, 10.033, -4.257], [-6.02, 10.033, -4.257], [2.007, 6.02, -4.257], [-2.007, 6.02, -4.257], [-6.02, 14.047, -4.257], [2.007, 2.007, -4.257], [-6.02, 8.027, -2.838], [-6.02, 12.04, -2.838], [-2.007, 4.013, -2.838], [-2.007, 8.027, -2.838], [-10.033, 12.04, -2.838], [2.007, 4.013, -2.838], [0.0, 8.027, -1.419], [-4.013, 8.027, -1.419], [4.013, 4.013, -1.419], [0.0, 4.013, -1.419], [-4.013, 12.04, -1.419], [-8.027, 12.04, -1.419], [-4.013, 6.02, 0.0], [-4.013, 10.033, 0.0], [0.0, 2.007, 0.0], [0.0, 6.02, 0.0], [-8.027, 10.033, 0.0], [-8.027, 14.047, 0.0], [2.007, 6.02, 1.419], [-2.007, 6.02, 1.419], [-6.02, 14.047, 1.419], [2.007, 2.007, 1.419], [-2.007, 10.033, 1.419], [-6.02, 10.033, 1.419], [-2.007, 4.013, 2.838], [-2.007, 8.027, 2.838], [-10.033, 12.04, 2.838], [2.007, 4.013, 2.838], [-6.02, 8.027, 2.838], [-6.02, 12.04, 2.838], [4.013, 4.013, 4.257], [0.0, 4.013, 4.257], [-4.013, 12.04, 4.257], [-8.027, 12.04, 4.257], [0.0, 8.027, 4.257], [-4.013, 8.027, 4.257], [-0.021, 1.989, 5.718], [0.034, 6.018, 5.658], [-8.057, 10.031, 5.714], [-8.119, 14.059, 5.613], [-3.914, 6.018, 5.685], [-4.008, 10.038, 5.733], [-10.185, 10.09, 7.017], [-5.909, 6.133, 7.085], [2.009, 2.009, 7.134], [-1.888, 5.951, 7.149], [1.96, 5.936, 7.154], [-6.05, 9.974, 7.207], [-6.243, 12.118, 8.427], [-1.836, 8.076, 8.454], [-10.139, 12.04, 8.525], [-1.778, 3.872, 8.622], [1.921, 3.938, 8.665], [-6.01, 7.972, 8.822], [-3.882, 9.076, 9.641], [-3.838, 4.342, 9.842], [-8.143, 11.459, 9.828], [-0.063, 0.543, 9.881], [-8.746, 9.055, 10.094], [0.066, 3.072, 10.223], [-3.162, 6.706, 10.408], [-3.384, 11.179, 10.744], [-1.417, 5.544, 11.978], [-6.04, 13.867, 12.129], [-7.754, 15.666, 12.175], [-1.94, 9.864, 12.221], [-9.878, 13.841, 12.205], [-0.189, 8.087, 12.274], [-8.131, 12.024, 12.298], [-6.788, 8.854, 12.56], [1.219, 4.909, 12.584], [-4.997, 10.659, 12.6], [-0.89, 2.809, 12.648], [-3.567, 7.432, 12.724], [-2.433, 4.338, 13.994], [-8.436, 10.268, 14.017], [-6.364, 12.327, 14.044], [0.57, 1.288, 14.053], [-0.382, 6.387, 14.088], [2.639, 3.372, 14.077], [-5.502, 7.332, 14.202], [-3.415, 9.392, 14.201], [-6.911, 14.853, 14.918], [-8.928, 12.847, 14.875], [0.098, 3.842, 14.882], [-4.91, 4.844, 14.984], [-1.923, 1.847, 14.993], [-3.932, 11.861, 15.005], [-2.915, 6.83, 14.996], [-5.937, 9.846, 15.037], [-0.403, 0.322, 16.502], [-5.439, 13.362, 16.511], [-3.405, 3.332, 16.53], [-2.422, 10.348, 16.578], [1.606, 2.324, 16.455], [-1.401, 5.328, 16.476], [-7.452, 11.364, 16.49], [-4.422, 8.337, 16.564], [-7.941, 13.864, 17.259], [-9.945, 11.86, 17.264], [1.103, 4.826, 17.288], [-1.902, 7.84, 17.307], [-3.92, 5.824, 17.314], [-0.889, 2.834, 17.296], [-6.947, 8.851, 17.332], [-4.94, 10.858, 17.33], [-5.42, 7.349, 18.928], [-8.442, 10.373, 18.912], [0.613, 1.328, 18.902], [-2.398, 4.336, 18.909], [-3.43, 9.338, 18.928], [-6.453, 12.362, 18.91], [2.597, 3.312, 18.9], [-0.409, 6.323, 18.903], [-3.932, 11.865, 19.707], [-6.933, 14.872, 19.699], [2.111, 5.827, 19.689], [-0.908, 8.841, 19.702], [-5.938, 9.861, 19.729], [-8.941, 12.868, 19.731], [0.103, 3.822, 19.718], [-2.913, 6.838, 19.724], [-2.422, 10.356, 21.3], [-5.434, 13.376, 21.314], [3.61, 4.329, 21.315], [0.596, 7.328, 21.277], [-4.429, 8.348, 21.314], [-7.44, 11.367, 21.323], [1.603, 2.322, 21.326], [-1.408, 5.324, 21.303], [-6.942, 8.86, 22.095], [-9.945, 11.86, 22.116], [-0.906, 2.811, 22.088], [-3.928, 5.827, 22.072], [-4.936, 10.865, 22.096], [-7.93, 13.874, 22.114], [1.108, 4.827, 22.095], [-1.913, 7.842, 22.08], [-3.419, 9.356, 23.676], [-6.433, 12.386, 23.72], [2.622, 3.337, 23.723], [-0.399, 6.337, 23.67], [-5.441, 7.335, 23.671], [-8.458, 10.36, 23.722], [0.588, 1.304, 23.73], [-2.418, 4.312, 23.658], [-5.927, 9.863, 24.461], [-8.94, 12.877, 24.533], [0.109, 3.815, 24.465], [-2.929, 6.838, 24.426], [-3.929, 11.864, 24.461], [-6.939, 14.883, 24.604], [2.109, 5.822, 24.533], [-0.916, 8.845, 24.49]]}, "structure_relaxed_in_r2scan": {"lattice_angstrom": [[4.013, 4.013, 0.0], [-12.04, 12.04, 0.0], [6.221, -2.981, 40.651]], "species": ["Ir", "Mo", "Ir", "Ir", "Ir", "Mo", "Mo", "Mo", "Ir", "Ir", "Ir", "Ir", "Ir", "Ir", "Ir", "Ir", "Ge", "Ir", "Ir", "Ir", "Ir", "Ir", "Ir", "Ir", "Ge", "Ge", "Ge", "Ge", "Ge", "Ge", "Ge", "Ir", "Ge", "Ge", "Ge", "Ge", "Ge", "Ge", "Ge", "Ge", "Ge", "Ge", "Ge", "Ge", "Ge", "Ge", "Ge", "Ge", "Ge", "Ge", "Ge", "Ge", "Ge", "Ge", "Ge", "Ge", "Ge", "Ge", "Ge", "Ge", "Ge", "Ge", "Ge", "Ge", "Ge", "Ge", "Ge", "Ge", "Ge", "Ge", "Ge", "Ge", "Ge", "Ge", "Ge", "Ge", "Ge", "Ge", "Ge", "Ge", "Ge", "Ge", "Ge", "Ge", "Ge", "Ge", "Ge", "Ge", "Ge", "Ge", "Ge", "Ge", "Ge", "Ge", "Ge", "Ge", "Ge", "Ge", "Ge", "Ge", "Ge", "Ge", "Ge", "Ge", "Ge", "Ge", "Ge", "Ge", "Ge", "Ge", "Ge", "Ge", "Ge", "Ge", "Ge", "Ge", "Ge", "Ge", "Ge", "Ge", "Ge", "Ir", "Ge", "Ge", "Ge", "Ge", "Ge", "Ge", "Ge", "Ge", "Ge", "Ge", "Ge", "Ge", "Ir", "Ir", "Ir", "Ir", "Ir", "Ir", "Ir", "Ir", "Mo", "Ir", "Ir", "Mo", "Mo", "Mo", "Ir", "Ir", "Ir", "Ir", "Ir", "Ir", "Mo", "Mo", "Mo", "Mo", "Ir", "Ir", "Ir", "Ir", "Ir", "Ir", "Ir", "Ir", "Ir", "Ir", "Ir", "Ir", "Ir", "Ir", "Ir", "Ir", "Ir", "Ir", "Ir", "Ir", "Mo", "Mo", "Mo", "Mo", "Mo", "Mo", "Mo", "Mo", "Ir", "Ir", "Ir", "Ir", "Ir", "Ir", "Ir", "Ir", "Ir", "Ir", "Ir", "Ir", "Ir", "Ir", "Ir", "Ir", "Ir", "Ir", "Ir", "Ir", "Ir", "Ir", "Ir", "Ir", "Mo", "Mo", "Mo", "Mo"], "cartesian_positions_angstrom": [[-5.592, 10.338, -14.662], [-7.704, 8.228, -14.716], [-8.619, 13.272, -14.643], [0.382, 4.317, -14.562], [-2.643, 7.311, -14.51], [-10.616, 11.292, -14.616], [-1.608, 2.325, -14.544], [-4.616, 5.313, -14.508], [2.895, 3.743, -14.011], [0.953, 1.791, -13.959], [-3.138, 9.821, -13.886], [-6.127, 12.822, -13.921], [-5.188, 7.815, -13.876], [-8.112, 10.748, -13.925], [-0.104, 6.843, -13.814], [-2.152, 4.806, -13.794], [-6.814, 9.087, -12.486], [-0.543, 3.228, -12.263], [-9.644, 12.237, -12.295], [-1.652, 8.449, -12.251], [-4.615, 11.423, -12.238], [1.542, 5.259, -12.228], [-7.67, 14.317, -12.224], [-3.718, 6.425, -12.024], [-0.045, 0.705, -11.849], [-0.885, 5.673, -11.733], [1.958, 2.768, -11.72], [-7.216, 11.881, -11.718], [-4.124, 8.872, -11.658], [-10.057, 10.649, -10.429], [-5.424, 5.937, -10.266], [-6.118, 10.013, -10.338], [-8.39, 8.86, -10.294], [-1.623, 2.188, -10.003], [-2.39, 6.142, -9.898], [1.046, 2.152, -9.516], [-5.945, 8.051, -8.813], [-1.908, 8.136, -8.568], [1.956, 4.21, -8.442], [-2.086, 4.119, -8.51], [-5.929, 11.581, -8.491], [-10.127, 12.1, -8.464], [-3.998, 8.087, -7.21], [-7.901, 7.95, -7.15], [-7.994, 12.078, -7.176], [-0.069, 4.148, -7.066], [-0.013, 8.022, -7.044], [3.954, 3.979, -7.016], [-8.019, 10.017, -5.742], [-8.031, 14.006, -5.647], [-4.007, 6.08, -5.718], [-4.002, 10.006, -5.672], [-0.006, 2.055, -5.693], [-0.015, 6.07, -5.6], [-2.007, 10.033, -4.257], [-6.02, 10.033, -4.257], [2.007, 6.02, -4.257], [-2.007, 6.02, -4.257], [-6.02, 14.047, -4.257], [2.007, 2.007, -4.257], [-6.02, 8.027, -2.838], [-6.02, 12.04, -2.838], [-2.007, 4.013, -2.838], [-2.007, 8.027, -2.838], [-10.033, 12.04, -2.838], [2.007, 4.013, -2.838], [0.0, 8.027, -1.419], [-4.013, 8.027, -1.419], [4.013, 4.013, -1.419], [0.0, 4.013, -1.419], [-4.013, 12.04, -1.419], [-8.027, 12.04, -1.419], [-4.013, 6.02, 0.0], [-4.013, 10.033, 0.0], [0.0, 2.007, 0.0], [0.0, 6.02, 0.0], [-8.027, 10.033, 0.0], [-8.027, 14.047, 0.0], [2.007, 6.02, 1.419], [-2.007, 6.02, 1.419], [-6.02, 14.047, 1.419], [2.007, 2.007, 1.419], [-2.007, 10.033, 1.419], [-6.02, 10.033, 1.419], [-2.007, 4.013, 2.838], [-2.007, 8.027, 2.838], [-10.033, 12.04, 2.838], [2.007, 4.013, 2.838], [-6.02, 8.027, 2.838], [-6.02, 12.04, 2.838], [4.013, 4.013, 4.257], [0.0, 4.013, 4.257], [-4.013, 12.04, 4.257], [-8.027, 12.04, 4.257], [0.0, 8.027, 4.257], [-4.013, 8.027, 4.257], [-0.011, 1.989, 5.728], [0.018, 6.021, 5.66], [-8.048, 10.036, 5.714], [-8.106, 14.063, 5.61], [-3.894, 6.032, 5.66], [-3.993, 10.036, 5.724], [-10.175, 10.101, 7.012], [-5.87, 6.205, 7.023], [2.02, 2.014, 7.138], [-1.901, 5.997, 7.163], [1.952, 5.95, 7.138], [-6.032, 9.959, 7.202], [-6.235, 12.106, 8.399], [-1.852, 8.187, 8.381], [-10.132, 12.043, 8.54], [-1.857, 3.904, 8.598], [1.917, 3.959, 8.668], [-6.001, 7.967, 8.829], [-3.855, 9.075, 9.579], [-3.891, 4.39, 9.841], [-8.115, 11.375, 9.774], [-0.071, 0.58, 9.888], [-8.76, 9.004, 10.074], [-0.013, 3.125, 10.142], [-3.144, 6.715, 10.447], [-3.388, 11.164, 10.739], [-1.447, 5.528, 12.02], [-6.058, 13.877, 12.105], [-7.749, 15.662, 12.148], [-1.947, 9.854, 12.229], [-9.774, 13.702, 12.345], [-0.234, 8.074, 12.261], [-8.036, 11.918, 12.222], [-6.799, 8.835, 12.598], [1.217, 4.856, 12.575], [-4.993, 10.641, 12.611], [-0.924, 2.722, 12.612], [-3.628, 7.377, 12.732], [-2.455, 4.289, 13.991], [-8.464, 10.249, 14.028], [-6.369, 12.339, 14.053], [0.54, 1.236, 14.081], [-0.374, 6.373, 14.092], [2.679, 3.365, 14.095], [-5.536, 7.312, 14.239], [-3.416, 9.362, 14.196], [-6.909, 14.832, 14.926], [-8.946, 12.839, 14.869], [0.098, 3.812, 14.837], [-4.932, 4.821, 14.937], [-1.935, 1.818, 14.969], [-3.96, 11.829, 14.99], [-2.928, 6.795, 15.0], [-5.956, 9.839, 14.985], [-0.41, 0.306, 16.512], [-5.434, 13.342, 16.541], [-3.416, 3.309, 16.524], [-2.44, 10.321, 16.583], [1.597, 2.306, 16.452], [-1.403, 5.305, 16.46], [-7.456, 11.345, 16.473], [-4.424, 8.317, 16.544], [-7.945, 13.849, 17.25], [-9.946, 11.848, 17.248], [1.105, 4.812, 17.257], [-1.905, 7.825, 17.292], [-3.94, 5.797, 17.288], [-0.902, 2.808, 17.27], [-6.949, 8.828, 17.309], [-4.944, 10.839, 17.317], [-5.421, 7.333, 18.925], [-8.438, 10.36, 18.903], [0.608, 1.315, 18.891], [-2.402, 4.323, 18.886], [-3.438, 9.313, 18.922], [-6.467, 12.337, 18.906], [2.585, 3.295, 18.896], [-0.422, 6.293, 18.887], [-3.941, 11.847, 19.658], [-6.938, 14.854, 19.663], [2.101, 5.815, 19.65], [-0.91, 8.817, 19.654], [-5.942, 9.837, 19.689], [-8.947, 12.847, 19.691], [0.094, 3.805, 19.677], [-2.92, 6.815, 19.681], [-2.426, 10.336, 21.262], [-5.436, 13.358, 21.276], [3.606, 4.312, 21.273], [0.593, 7.311, 21.244], [-4.43, 8.329, 21.284], [-7.446, 11.351, 21.284], [1.596, 2.304, 21.288], [-1.413, 5.308, 21.272], [-6.951, 8.834, 22.035], [-9.963, 11.833, 22.054], [-0.921, 2.78, 22.031], [-3.946, 5.796, 22.014], [-4.934, 10.853, 22.037], [-7.925, 13.868, 22.052], [1.117, 4.821, 22.035], [-1.902, 7.837, 22.022], [-3.413, 9.348, 23.627], [-6.427, 12.376, 23.659], [2.623, 3.325, 23.681], [-0.405, 6.317, 23.626], [-5.451, 7.311, 23.628], [-8.472, 10.339, 23.667], [0.589, 1.286, 23.68], [-2.407, 4.308, 23.612], [-5.938, 9.85, 24.369], [-8.933, 12.851, 24.444], [0.111, 3.804, 24.384], [-2.932, 6.829, 24.362], [-3.934, 11.844, 24.406], [-6.948, 14.869, 24.542], [2.103, 5.811, 24.477], [-0.904, 8.824, 24.436]]}}, {"contact_face": "(0001)", "contact_strains_percent": [3.1, -0.7], "area_angstrom2": 80.5, "formula": "Ge78Ir74Mo22", "electron_barrier_eV": 0.54, "hole_barrier_eV": 0.11, "interface_energy_J_per_m2": 1.42, "rough_electron_barriers_at_the_semiconductors_upper_and_lower_faces_from_the_field_in_its_middle_eV": [0.37, 0.71], "k_mesh": [6, 2, 1], "largest_force_eV_per_angstrom": 0.229, "relaxation_settled": true, "thickest_mixed_layer_angstrom": 2.9, "contact_atoms": 96, "contact_atoms_over_3.6_angstrom_from_the_semiconductors": 66, "structure_from_the_learned_potential": {"lattice_angstrom": [[4.013, 4.013, 0.0], [-12.04, 8.027, 0.0], [4.164, -4.489, 39.294]], "species": ["Mo", "Mo", "Mo", "Ir", "Ir", "Ir", "Ir", "Ir", "Ir", "Ir", "Ir", "Ir", "Mo", "Ir", "Ge", "Mo", "Ir", "Ir", "Ir", "Ir", "Ir", "Ir", "Ir", "Ir", "Ge", "Ge", "Ge", "Ge", "Ge", "Ge", "Ir", "Ge", "Ge", "Ge", "Ge", "Ge", "Ge", "Ge", "Ge", "Ge", "Ge", "Ge", "Ge", "Ge", "Ge", "Ge", "Ge", "Ge", "Ge", "Ge", "Ge", "Ge", "Ge", "Ge", "Ge", "Ge", "Ge", "Ge", "Ge", "Ge", "Ge", "Ge", "Ge", "Ge", "Ge", "Ge", "Ge", "Ge", "Ge", "Ge", "Ge", "Ge", "Ge", "Ge", "Ge", "Ge", "Ge", "Ge", "Ge", "Ge", "Ge", "Ge", "Ge", "Ge", "Ge", "Ge", "Ge", "Ge", "Ge", "Ge", "Ge", "Ge", "Ge", "Ge", "Ir", "Ge", "Ge", "Ge", "Ge", "Ge", "Ge", "Ge", "Ir", "Ir", "Ir", "Ir", "Ir", "Ir", "Ir", "Ir", "Mo", "Mo", "Ir", "Ge", "Ir", "Ir", "Ir", "Ir", "Ir", "Ir", "Ir", "Mo", "Ir", "Ir", "Mo", "Mo", "Ir", "Ir", "Ir", "Ir", "Ir", "Ir", "Mo", "Mo", "Mo", "Ir", "Ir", "Ir", "Mo", "Mo", "Mo", "Ir", "Ir", "Ir", "Ir", "Ir", "Ir", "Ir", "Ir", "Ir", "Ir", "Ir", "Ir", "Ir", "Ir", "Ir", "Mo", "Mo", "Mo", "Ir", "Ir", "Ir", "Mo", "Mo", "Mo", "Ir", "Ir", "Ir", "Ir", "Ir", "Ir", "Ir", "Ir", "Ir"], "cartesian_positions_angstrom": [[-9.541, 7.853, -13.927], [-4.217, 6.489, -13.921], [1.15, 5.147, -13.826], [-7.535, 9.835, -13.956], [-0.156, 0.495, -13.886], [-6.857, 7.189, -13.952], [-4.937, 9.168, -13.923], [-6.2, 4.475, -13.914], [1.787, 2.5, -13.898], [-1.523, 5.795, -13.855], [-3.545, 3.8, -13.836], [-0.873, 3.096, -13.819], [-7.363, 5.652, -11.883], [-2.717, 6.968, -11.786], [-8.67, 10.931, -11.812], [-1.971, 4.214, -11.746], [-8.0, 8.254, -11.767], [-4.677, 5.016, -11.74], [-6.089, 10.377, -11.705], [-5.338, 7.627, -11.75], [-10.552, 9.071, -11.677], [-0.001, 6.335, -11.617], [0.643, 3.642, -11.621], [-1.236, 1.524, -11.51], [-4.882, 9.282, -9.868], [-1.733, 6.08, -9.753], [-5.946, 5.873, -9.728], [-9.331, 7.926, -9.752], [0.534, 1.685, -9.497], [-2.679, 2.096, -9.626], [1.708, 3.827, -9.034], [-1.989, 4.057, -8.342], [-5.918, 3.955, -8.228], [-5.905, 7.842, -8.234], [-8.176, 8.1, -7.306], [0.191, 3.93, -7.18], [3.575, 4.157, -7.491], [-3.933, 4.021, -6.893], [-3.927, 7.98, -6.865], [-0.036, 1.937, -5.737], [-8.038, 6.124, -5.703], [-8.051, 10.17, -5.855], [0.026, 5.929, -5.666], [-4.001, 5.996, -5.533], [-6.02, 10.033, -4.257], [-2.007, 6.02, -4.257], [-6.02, 6.02, -4.257], [2.007, 2.007, -4.257], [-2.007, 2.007, -4.257], [-10.033, 8.027, -2.838], [-2.007, 8.027, -2.838], [-6.02, 8.027, -2.838], [2.007, 4.013, -2.838], [-2.007, 4.013, -2.838], [-4.013, 8.027, -1.419], [0.0, 4.013, -1.419], [-4.013, 4.013, -1.419], [-8.027, 8.027, -1.419], [4.013, 4.013, -1.419], [-8.027, 6.02, 0.0], [0.0, 6.02, 0.0], [-4.013, 6.02, 0.0], [-8.027, 10.033, 0.0], [0.0, 2.007, 0.0], [-2.007, 6.02, 1.419], [2.007, 2.007, 1.419], [-2.007, 2.007, 1.419], [-6.02, 6.02, 1.419], [-6.02, 10.033, 1.419], [-2.007, 8.027, 2.838], [2.007, 4.013, 2.838], [-2.007, 4.013, 2.838], [-6.02, 8.027, 2.838], [-10.033, 8.027, 2.838], [0.0, 4.013, 4.257], [-8.027, 8.027, 4.257], [4.013, 4.013, 4.257], [-4.013, 4.013, 4.257], [-4.013, 8.027, 4.257], [-0.017, 6.003, 5.602], [-7.99, 10.045, 5.733], [0.009, 2.024, 5.626], [-4.006, 6.02, 5.72], [-8.07, 6.004, 5.776], [-2.028, 1.98, 6.938], [-6.025, 5.952, 7.186], [1.98, 2.072, 7.068], [-1.935, 6.02, 7.09], [-6.053, 9.996, 7.313], [-2.204, 3.94, 8.324], [2.138, 4.109, 8.473], [-10.029, 8.156, 8.529], [-6.047, 7.39, 9.259], [-2.042, 7.897, 8.669], [-6.209, 9.783, 9.844], [0.085, 0.431, 10.018], [-3.974, 4.02, 10.107], [-7.739, 5.694, 10.231], [-8.464, 8.936, 10.214], [-0.996, 3.07, 10.242], [-3.847, 6.796, 10.152], [0.855, 4.929, 10.381], [-2.795, 2.716, 12.018], [-8.778, 6.724, 12.207], [-3.34, 5.424, 12.142], [-7.403, 11.346, 12.169], [-6.0, 6.194, 12.197], [-0.713, 4.602, 12.239], [-3.964, 8.086, 12.248], [-9.446, 9.379, 12.34], [-0.008, 1.96, 12.358], [-6.624, 8.722, 12.331], [1.964, 4.006, 12.348], [-1.468, 7.214, 12.517], [-1.21, 3.083, 14.409], [-7.824, 9.819, 14.425], [-7.194, 7.111, 14.416], [-5.14, 9.172, 14.422], [-3.811, 3.789, 14.415], [-0.463, 0.421, 14.449], [-1.854, 5.71, 14.454], [-9.864, 7.806, 14.46], [1.508, 2.444, 14.492], [-6.486, 4.516, 14.461], [-4.492, 6.461, 14.412], [0.854, 5.126, 14.452], [-4.05, 8.024, 16.613], [-2.721, 2.666, 16.624], [-9.399, 9.353, 16.644], [-3.39, 5.336, 16.628], [1.972, 4.012, 16.642], [-8.724, 6.691, 16.64], [-6.73, 8.689, 16.639], [-1.378, 7.353, 16.612], [-0.054, 1.996, 16.657], [-6.05, 6.035, 16.63], [-0.702, 4.665, 16.632], [-7.393, 11.362, 16.645], [-4.495, 6.466, 18.819], [0.855, 5.122, 18.825], [-9.845, 7.794, 18.841], [-7.171, 7.134, 18.831], [-1.826, 5.795, 18.812], [-0.482, 0.436, 18.831], [-7.847, 9.806, 18.833], [-6.514, 4.463, 18.815], [-1.165, 3.118, 18.824], [-5.171, 9.138, 18.822], [-3.843, 3.783, 18.816], [1.519, 2.444, 18.83], [-4.057, 8.025, 21.017], [-2.719, 2.664, 21.004], [-9.402, 9.348, 21.03], [-3.381, 5.35, 21.001], [1.975, 3.997, 21.016], [-8.729, 6.674, 21.032], [-6.729, 8.694, 21.03], [-1.387, 7.363, 21.001], [-0.037, 2.0, 21.01], [-6.062, 6.024, 21.017], [-0.708, 4.683, 21.0], [-7.394, 11.358, 21.032], [-4.503, 6.474, 23.216], [0.845, 5.116, 23.182], [-9.848, 7.784, 23.222], [-7.183, 7.144, 23.232], [-1.823, 5.808, 23.183], [-0.477, 0.437, 23.206], [-7.847, 9.803, 23.241], [-6.512, 4.476, 23.206], [-1.154, 3.124, 23.173], [-5.177, 9.134, 23.237], [-3.841, 3.792, 23.178], [1.52, 2.436, 23.209]]}, "structure_relaxed_in_r2scan": {"lattice_angstrom": [[4.013, 4.013, 0.0], [-12.04, 8.027, 0.0], [4.101, -4.522, 39.207]], "species": ["Mo", "Mo", "Mo", "Ir", "Ir", "Ir", "Ir", "Ir", "Ir", "Ir", "Ir", "Ir", "Mo", "Ir", "Ge", "Mo", "Ir", "Ir", "Ir", "Ir", "Ir", "Ir", "Ir", "Ir", "Ge", "Ge", "Ge", "Ge", "Ge", "Ge", "Ir", "Ge", "Ge", "Ge", "Ge", "Ge", "Ge", "Ge", "Ge", "Ge", "Ge", "Ge", "Ge", "Ge", "Ge", "Ge", "Ge", "Ge", "Ge", "Ge", "Ge", "Ge", "Ge", "Ge", "Ge", "Ge", "Ge", "Ge", "Ge", "Ge", "Ge", "Ge", "Ge", "Ge", "Ge", "Ge", "Ge", "Ge", "Ge", "Ge", "Ge", "Ge", "Ge", "Ge", "Ge", "Ge", "Ge", "Ge", "Ge", "Ge", "Ge", "Ge", "Ge", "Ge", "Ge", "Ge", "Ge", "Ge", "Ge", "Ge", "Ge", "Ge", "Ge", "Ge", "Ir", "Ge", "Ge", "Ge", "Ge", "Ge", "Ge", "Ge", "Ir", "Ir", "Ir", "Ir", "Ir", "Ir", "Ir", "Ir", "Mo", "Mo", "Ir", "Ge", "Ir", "Ir", "Ir", "Ir", "Ir", "Ir", "Ir", "Mo", "Ir", "Ir", "Mo", "Mo", "Ir", "Ir", "Ir", "Ir", "Ir", "Ir", "Mo", "Mo", "Mo", "Ir", "Ir", "Ir", "Mo", "Mo", "Mo", "Ir", "Ir", "Ir", "Ir", "Ir", "Ir", "Ir", "Ir", "Ir", "Ir", "Ir", "Ir", "Ir", "Ir", "Ir", "Mo", "Mo", "Mo", "Ir", "Ir", "Ir", "Mo", "Mo", "Mo", "Ir", "Ir", "Ir", "Ir", "Ir", "Ir", "Ir", "Ir", "Ir"], "cartesian_positions_angstrom": [[-9.517, 7.843, -13.891], [-4.198, 6.5, -13.883], [1.174, 5.147, -13.794], [-7.512, 9.831, -13.939], [-0.131, 0.496, -13.906], [-6.822, 7.191, -13.944], [-4.899, 9.176, -13.924], [-6.171, 4.473, -13.897], [1.819, 2.497, -13.908], [-1.512, 5.784, -13.883], [-3.495, 3.823, -13.833], [-0.829, 3.107, -13.82], [-7.34, 5.657, -11.849], [-2.673, 6.941, -11.807], [-8.652, 10.972, -11.829], [-1.946, 4.222, -11.696], [-7.979, 8.241, -11.778], [-4.658, 5.022, -11.758], [-6.074, 10.378, -11.693], [-5.31, 7.629, -11.75], [-10.556, 9.048, -11.694], [0.026, 6.331, -11.638], [0.672, 3.631, -11.634], [-1.226, 1.599, -11.566], [-4.866, 9.223, -9.862], [-1.707, 6.111, -9.744], [-5.864, 5.852, -9.722], [-9.273, 7.932, -9.76], [0.545, 1.681, -9.497], [-2.647, 2.115, -9.627], [1.652, 3.838, -8.978], [-1.988, 4.078, -8.358], [-5.935, 3.956, -8.205], [-5.869, 7.802, -8.226], [-8.128, 8.078, -7.301], [0.152, 3.946, -7.13], [3.543, 4.158, -7.476], [-3.933, 4.022, -6.902], [-3.922, 7.955, -6.824], [-0.037, 1.926, -5.724], [-8.038, 6.104, -5.697], [-8.063, 10.176, -5.857], [0.022, 5.937, -5.655], [-4.001, 5.973, -5.514], [-6.02, 10.033, -4.257], [-2.007, 6.02, -4.257], [-6.02, 6.02, -4.257], [2.007, 2.007, -4.257], [-2.007, 2.007, -4.257], [-10.033, 8.027, -2.838], [-2.007, 8.027, -2.838], [-6.02, 8.027, -2.838], [2.007, 4.013, -2.838], [-2.007, 4.013, -2.838], [-4.013, 8.027, -1.419], [0.0, 4.013, -1.419], [-4.013, 4.013, -1.419], [-8.027, 8.027, -1.419], [4.013, 4.013, -1.419], [-8.027, 6.02, 0.0], [0.0, 6.02, 0.0], [-4.013, 6.02, 0.0], [-8.027, 10.033, 0.0], [0.0, 2.007, 0.0], [-2.007, 6.02, 1.419], [2.007, 2.007, 1.419], [-2.007, 2.007, 1.419], [-6.02, 6.02, 1.419], [-6.02, 10.033, 1.419], [-2.007, 8.027, 2.838], [2.007, 4.013, 2.838], [-2.007, 4.013, 2.838], [-6.02, 8.027, 2.838], [-10.033, 8.027, 2.838], [0.0, 4.013, 4.257], [-8.027, 8.027, 4.257], [4.013, 4.013, 4.257], [-4.013, 4.013, 4.257], [-4.013, 8.027, 4.257], [-0.005, 6.01, 5.599], [-7.963, 10.045, 5.735], [0.02, 2.024, 5.626], [-3.971, 6.018, 5.697], [-8.056, 6.004, 5.749], [-2.017, 2.004, 6.934], [-6.001, 6.011, 7.098], [2.006, 2.087, 7.049], [-1.91, 6.096, 7.101], [-6.007, 10.074, 7.317], [-2.183, 3.989, 8.295], [2.197, 4.129, 8.471], [-9.96, 8.237, 8.617], [-6.013, 7.61, 9.002], [-2.011, 8.012, 8.681], [-6.112, 9.923, 9.89], [0.137, 0.534, 10.051], [-3.928, 4.142, 10.034], [-7.575, 6.033, 10.24], [-8.426, 9.355, 10.215], [-1.116, 3.048, 10.28], [-3.897, 7.06, 10.123], [0.855, 4.791, 10.41], [-2.982, 2.73, 11.915], [-8.825, 6.654, 12.31], [-3.291, 5.534, 12.011], [-7.446, 11.305, 12.153], [-6.088, 6.032, 12.297], [-0.758, 4.54, 12.301], [-4.143, 8.05, 12.318], [-9.503, 9.347, 12.35], [-0.046, 1.936, 12.372], [-6.67, 8.662, 12.362], [1.912, 3.986, 12.4], [-1.456, 7.307, 12.498], [-1.256, 3.045, 14.444], [-7.896, 9.79, 14.443], [-7.217, 7.097, 14.455], [-5.236, 9.132, 14.499], [-3.845, 3.76, 14.445], [-0.493, 0.401, 14.457], [-1.91, 5.704, 14.442], [-9.913, 7.784, 14.446], [1.468, 2.41, 14.518], [-6.558, 4.48, 14.499], [-4.512, 6.425, 14.392], [0.808, 5.128, 14.452], [-4.087, 7.974, 16.629], [-2.748, 2.631, 16.642], [-9.435, 9.324, 16.655], [-3.408, 5.316, 16.628], [1.936, 3.979, 16.632], [-8.763, 6.666, 16.649], [-6.779, 8.659, 16.634], [-1.415, 7.314, 16.589], [-0.088, 1.968, 16.638], [-6.076, 5.993, 16.633], [-0.738, 4.64, 16.637], [-7.425, 11.321, 16.642], [-4.539, 6.438, 18.798], [0.814, 5.098, 18.8], [-9.893, 7.77, 18.824], [-7.221, 7.117, 18.813], [-1.87, 5.774, 18.795], [-0.533, 0.422, 18.813], [-7.898, 9.792, 18.813], [-6.566, 4.448, 18.787], [-1.214, 3.107, 18.806], [-5.222, 9.116, 18.809], [-3.89, 3.763, 18.792], [1.476, 2.431, 18.812], [-4.082, 7.996, 20.977], [-2.745, 2.638, 20.97], [-9.429, 9.323, 20.989], [-3.409, 5.313, 20.965], [1.941, 3.964, 20.977], [-8.764, 6.64, 20.99], [-6.766, 8.666, 20.994], [-1.423, 7.334, 20.96], [-0.074, 1.971, 20.975], [-6.093, 5.985, 20.972], [-0.736, 4.649, 20.961], [-7.421, 11.323, 20.993], [-4.554, 6.453, 23.167], [0.808, 5.1, 23.152], [-9.893, 7.766, 23.178], [-7.235, 7.134, 23.164], [-1.879, 5.799, 23.119], [-0.531, 0.425, 23.14], [-7.893, 9.79, 23.182], [-6.556, 4.456, 23.132], [-1.201, 3.11, 23.113], [-5.226, 9.121, 23.17], [-3.895, 3.769, 23.11], [1.469, 2.434, 23.144]]}}], "notes_on_the_results": {"notes": ["at hole barriers under 0.02 eV the Fermi level is inside r²SCAN's own valence band, whose holes may hold the barrier up", "in all of its cells the two crystals have mixed, so the interface isn't abrupt: the barrier there is that of the mixed layer found, and not of the contact's own crystal and face, and the interface energy includes the heat of that reaction, as far as this thin cell and short search let it go", "the search could add or remove atoms at the chemical potentials given, as if from a reservoir, and the interface energy includes what that gained; had the two crystals been their only source, with pure elements left over, the same cells would give 1.36 J/m², or less if those elements reacted in turn"]}, "run_times": ["structure search with the learned potential PET-MAD, 4 runs (162 to 214 atoms): 620 to 875 s each on 16 vCPUs (AMD EPYC, Intel Xeon).", "r²SCAN relaxation in our DFT code, 2 runs (174 to 184 atoms): 644 to 978 s each on 16 vCPUs (AMD EPYC, Intel Xeon).", "r²SCAN single point in our DFT code (184 atoms): 1,326 s on 60 vCPUs (Intel Xeon).", "r²SCAN relaxation in our DFT code (214 atoms): 307 s on 60 vCPUs (AMD EPYC).", "r²SCAN single point in our DFT code, 2 runs (174 to 214 atoms): 213 to 268 s each on 60 vCPUs (AMD EPYC)."]}